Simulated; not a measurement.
{"formula": "Ca2GeSiN4", "space_group": "I-4", "property": "point defect", "of": {"defect": "Al on Si's site"}, "method": {"name": "HSE06 supercell at one k-point, with the atoms held where r²SCAN left them after a search in PBEsol, and corrected for its size", "program": "VASP 6.6.1, with our DFT code for the band gap and the permittivities, and pydefect 0.10.1 for the correction", "known_error": "Only two deep acceptors' levels were checked, which were 0.06 and 0.13 eV deeper than measured; it binds localised holes less deeply than our study in r²SCAN, by up to 2 eV in the widest gaps."}, "notes": ["Charges from +3 to −1 were calculated, in a supercell of 64 atoms whose images lie 10.3 Å apart. There, at one mean-value k-point, away from Γ, VASP relaxed 15 defect structures with PBEsol, and then, with r²SCAN, the best at each charge that the defect held. A relaxation stops, often at its first step in the second functional, once it is predicted to gain under 4 meV more in the first or 8 meV in the second, and that gain is counted. One that runs out of steps may have up to 50 meV left. The size correction (after Kumagai and Oba) uses a static permittivity of 11 to 21 by axis.", "Only the nearest neighbours are listed, so longer bonds may be left out.", "The remaining notes are on the crystal's structure and ground state.", "The gap in r²SCAN is typically 20 to 30% too narrow, by our tests."], "caution": "Some of these results are doubtful; see the notes after them.", "values": {"host_band_gap_eV": 5.01, "stable_charges": null, "transition_levels": [{"charges": "+2/0", "above_valence_band_eV": null, "below_conduction_band_eV": null}, {"charges": "0/-1", "above_valence_band_eV": 0.62, "below_conduction_band_eV": 4.39}]}, "structure": {"cell": {"a": 5.327, "c": 7.068}, "sites": [["Ca", "2a", 0, 0, 0], ["Ca", "2c", 0, 0.5, 0.25], ["Ge", "2b", 0, 0, 0.5], ["Si", "2d", 0, 0.5, 0.75], ["N", "8g", 0.1591, 0.2599, 0.6295]], "relaxed_in": "r²SCAN", "starting_structure": "a calculated one from the Open Quantum Materials Database"}, "ground_state": {"method": "r²SCAN", "program": "our DFT code", "energy_above_hull_meV_per_atom": 16, "magnetic_order": "none"}, "notes_on_the_results": {"notes": ["VASP then ran HSE06 on five of the defect's structures and on the perfect cell, with the atoms held. Those are the states that were stable in r²SCAN or might become so, and the hybrid hasn't tested any other charge. The valence-band top is the perfect cell's highest level, moved by r²SCAN's step from its k-point to the true top, and the gap of 5.0 eV is HSE06's by our DFT code.", "The study in r²SCAN has these doubts. The closed shell at a charge of +1 came out unstable beside a stable open one, from whose structure it wasn't started. So a lower form or spin of it may have been missed, and its energy and levels aren't settled. By this method a hole also traps itself in the perfect crystal, by perhaps 0.23 eV, so no more than the rest of its depth binds it to the defect. The hybrid ran only on its structures, so a level beside a charge of +1 isn't settled here either.", "As the Fermi level rises through the gap, the defect's charge seems to go from +2 to 0, then −1. (+2/0) isn't settled, and came out 0.53 eV above the valence-band top and 4.48 eV below the conduction-band bottom. It takes more than one electron at once (negative U), and there the charge +1 lies 0.35 eV higher. (0/−1) lies 0.62 eV above the valence-band top and 4.39 eV below the conduction-band bottom.", "Counting from the valence-band top, the study from r²SCAN's energies, in the same gap, has (+2/0) unsettled at 0.34 eV; (0/−1) at 0.84 eV. That study's energy at a charge of 0 isn't plain r²SCAN's, whose self-interaction tends to spread a carrier. The trapped hole's energy is taken from its orbital, as calculated in the same structure without that carrier. Not all of that study's levels are settled.", "At a charge of −1, it has 4 N at 1.87 Å, where Si had 4 N at 1.76 Å. At a charge of 0, with one unpaired electron and 77% of the atoms' spin on three N, it has 4 N at 1.85 to 1.90 Å, where Si had 4 N at 1.76 Å. At a charge of +2, with one unpaired electron and 86% of the atoms' spin on two N, it has 4 N at 1.77 to 1.89 Å, where Si had 4 N at 1.76 Å, and lies 0.4 Å off the site, and 2 N atoms have moved 0.7 to 0.8 Å off their sites, and two N have formed a bond of 1.42 Å.", "At a charge of +3, HSE06 leaves a force of 2.3 eV/Å, net of any in the perfect cell, on an atom of a localised state that misses being stable by 0.21 eV, so that state might gain up to some tenths of an eV by relaxing. With self-interaction taken out, the study in r²SCAN traps a hole 0.84 eV from the valence-band top, at a charge of 0. Methods can differ by half an eV or more on such a carrier, even on one structure.", "HSE06 often makes so wide a gap too narrow, by a few tenths of an eV or, in the widest, by over 2 eV, so levels may lie further from one edge or both than is given, and one just inside the true gap may be missed.", "The remaining notes are on the crystal's structure and ground state.", "The crystal lies 16 meV per atom above another structure of this formula, one from our own calculations in space group Pc."]}, "run_times": {"this_property": ["Our DFT code, r²SCAN single point (8 atoms, 108 k-points): 5 s on 4 vCPUs (AMD EPYC).", "Our DFT code, HSE06 single point with band energies (8 atoms, 4×4×4 k-mesh, bands at 2 k-points): 15 s on 16 vCPUs (AMD EPYC).", "Our DFT code, r²SCAN single point with band energies (8 atoms, 6×6×6 k-mesh, bands at 4 k-points): 7 s on 4 vCPUs (AMD EPYC).", "Our DFT code, r²SCAN DFPT Γ-point phonons, permittivity and Born charges with their ground state (8 atoms, 108 k-points, further k-points of its own for the field's response): 13 s on 16 vCPUs (AMD EPYC).", "pydefect, finite-size charge corrections, 27 runs: 2 s each on 4 vCPUs, summing to 54 s.", "Its runs, timed or not, include those on the perfect crystal, and the semilocal search for the defect's structures."]}}